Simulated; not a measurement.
{"formula": "K2BrCl", "space_group": "R-3m", "property": "effective masses", "method": {"name": "r²SCAN+rVV10 without spin–orbit coupling or phonons, as the bare bands' conductivity masses, averaged over each edge's carriers at 300 K", "program": "The DFT code and BoltzTraP2 26.3.1", "known_error": "We have no test on bands as narrow as its holes', whose masses depend strongly on the functional, and whose real carriers often hop as small polarons, while in our tests the electrons' masses of 12 semiconductors were 8% off HSE06's."}, "notes": ["A carrier's mass is the harmonic mean over directions.", "The distance to the next band is the least at one k-point, among the states within 0.1 eV of the edge.", "Spin–orbit coupling splits a degenerate valence top, and can make the holes' density-of-states mass lighter.", "The remaining notes are on the crystal's structure and ground state.", "The gap of a halide in r²SCAN+rVV10 is typically 25 to 35% too narrow, by our tests."], "structure": {"cell": {"a": 4.515, "c": 22.138}, "sites": [["K", "6c", 0, 0, 0.2459], ["Br", "3a", 0, 0, 0], ["Cl", "3b", 0, 0, 0.5]], "relaxed_in": "r²SCAN+rVV10", "starting_structure": "a calculated one from the Materials Project"}, "values": {"electron_mass_mₑ": 0.42, "electron_masses_by_direction_mₑ": {"in the ab plane": 0.42, "along c": 0.41}, "electron_density_of_states_mass_mₑ": 0.41, "effective_density_of_conduction_states_at_300_K_per_cm3": 6.6e+18, "conduction_bottom_at": "Γ", "distance_to_the_next_conduction_band_eV": 1.99, "hole_mass_mₑ": 4.0, "hole_masses_by_direction_mₑ": {"in the ab plane": 2.9, "along c": 19}, "hole_density_of_states_mass_mₑ": 6.4, "effective_density_of_valence_states_at_300_K_per_cm3": 4e+20, "valence_top_at": "Γ", "distance_to_the_next_valence_band_eV": 0.0}, "ground_state": {"method": "r²SCAN+rVV10", "program": "dft", "energy_above_hull_meV_per_atom": 3, "magnetic_order": "none"}, "notes_on_the_results": {"notes": ["Two bands meet at the valence top, to within 5 meV."]}, "run_times": {"this_property": ["r²SCAN+rVV10 single point with band energies, 4 runs (4 atoms, 64 k-points): from 6 s (bands at 3 k-points) to 14 s (bands at 194 k-points) on 4 vCPUs (AMD EPYC), summing to 37 s.", "r²SCAN+rVV10 single point with band energies, 2 runs (4 atoms, 64 k-points, bands at 320 k-points): 5 to 6 s each on 16 vCPUs (AMD EPYC).", "BoltzTraP2, band interpolation and Boltzmann transport (4 atoms, 4 bands, 322 irreducible k-points): 19 s on 4 vCPUs (AMD EPYC).", "Together these used 6.7 vCPU-minutes."]}}